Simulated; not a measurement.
{"formula": "BaZr(IO3)6", "space_group": "P-1", "property": "effective masses", "method": {"name": "r²SCAN without spin–orbit coupling or phonons, as the bare bands' conductivity masses, averaged over each edge's carriers at 300 K", "program": "The DFT code and BoltzTraP2 26.3.1", "known_error": "We have no test on bands as narrow as its holes', whose masses depend strongly on the functional, and whose real carriers often hop as small polarons, while in our tests the electrons' masses of 12 semiconductors were 8% off HSE06's."}, "notes": ["A carrier's mass is the harmonic mean over directions.", "The distance to the next band is the least at one k-point, among the states within 0.1 eV of the edge.", "A density-of-states mass gives the effective density of states at 300 K, and can lie under the conductivity mass where a band isn't parabolic.", "Spin–orbit coupling on its heavy atoms can change the masses markedly.", "Coordinates of k are in the reciprocal axes of the conventional cell.", "The remaining notes are on the crystal's structure and ground state.", "The gap in r²SCAN is typically 20 to 30% too narrow, by our tests."], "caution": "Some of these results are doubtful; see the notes after them.", "structure": {"cell": {"a": 7.807, "b": 7.81, "c": 14.816, "alpha": 90.86, "beta": 103.24, "gamma": 91.25}, "sites": [["Ba", "2i", 0.1866, 0.0519, 0.3957], ["Zr", "2i", 0.388, 0.4887, 0.8105], ["I", "2i", 0.0328, 0.5323, 0.3464], ["I", "2i", 0.153, 0.1043, 0.8438], ["I", "2i", 0.2168, 0.2446, 0.1289], ["I", "2i", 0.3087, 0.7439, 0.0175], ["I", "2i", 0.3361, 0.8463, 0.6516], ["I", "2i", 0.4666, 0.3347, 0.5796], ["O", "2i", 0.0783, 0.7448, 0.0109], ["O", "2i", 0.1066, 0.4092, 0.7665], ["O", "2i", 0.1198, 0.0516, 0.7216], ["O", "2i", 0.1466, 0.8731, 0.5573], ["O", "2i", 0.1473, 0.3607, 0.3076], ["O", "2i", 0.1748, 0.0583, 0.1924], ["O", "2i", 0.1942, 0.7053, 0.3543], ["O", "2i", 0.2382, 0.3486, 0.5197], ["O", "2i", 0.2445, 0.6577, 0.7013], ["O", "2i", 0.2538, 0.9035, 0.881], ["O", "2i", 0.2812, 0.1431, 0.033], ["O", "2i", 0.319, 0.584, 0.9269], ["O", "2i", 0.3599, 0.2312, 0.8582], ["O", "2i", 0.358, 0.5768, 0.1083], ["O", "2i", 0.4458, 0.3576, 0.6989], ["O", "2i", 0.4433, 0.2935, 0.1988], ["O", "2i", 0.4817, 0.1038, 0.5796], ["O", "2i", 0.4784, 0.7324, 0.5912]], "relaxed_in": "r²SCAN", "starting_structure": "a measured one from the Crystallography Open Database"}, "values": {"electron_mass_mₑ": 2.1, "electron_masses_by_direction_mₑ": {"at 15° from b": 1.2, "at 18° from the normal to the ab plane": 2.2, "at 9° from a": 10}, "electron_density_of_states_mass_mₑ": 2.9, "effective_density_of_conduction_states_at_300_K_per_cm3": 1.2e+20, "conduction_bottom_at": "zone-boundary point k = (0, 0.5, −0.5)", "distance_to_the_next_conduction_band_eV": 0.01, "hole_mass_mₑ": 15, "hole_masses_by_direction_mₑ": {"at 16° from [110]": 10, "at 9° from c": 18, "at 20° from [1−10]": 23}, "hole_density_of_states_mass_mₑ": 9.8, "effective_density_of_valence_states_at_300_K_per_cm3": 7.7e+20, "valence_top_at": "near k = (0.02, −0.16, 0.18)", "distance_to_the_next_valence_band_eV": 0.0}, "ground_state": {"method": "r²SCAN", "program": "dft", "energy_above_hull_meV_per_atom": 0, "magnetic_order": "none"}, "notes_on_the_results": {"notes": ["HSE06 puts the valence top at Γ, so the holes' masses may differ from these."]}, "run_times": {"this_property": ["r²SCAN single point with band energies, 6 runs (52 atoms, 12 k-points): from 12 s (bands at 1 k-point) to 7.7 min (bands at 320 k-points) on 16 vCPUs (Intel Xeon), summing to 20 min.", "BoltzTraP2, band interpolation and Boltzmann transport (52 atoms, 18 bands, 557 irreducible k-points): 5 s on 4 vCPUs (Intel Xeon).", "Together these used 5.4 vCPU-hours."]}}